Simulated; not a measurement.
{"formula": "Ba4Nb2WO12", "space_group": "R3m", "property": "large polarons", "method": {"name": "r²SCAN, by Fröhlich's model and Feynman's solution of it, from the band masses, the Born charges and the vibrations at Γ", "program": "dft", "known_error": "In our tests on six simple semiconductors and halides, the electrons' coupling lay within 20% of the value that follows from measurements in five (listed by Devreese, arXiv:cond-mat/0004497) and was half of it in CuCl (whose measured phonon we took from memory), and holes, edges of d or f bands and compounds of Pb, Bi or Po weren't tested."}, "notes": ["Spin–orbit coupling is left out. Where an edge is made of the levels of W, other than s levels, it can change that carrier's mass severalfold, and the other values change with the mass.", "Masses are in electron masses, at the polar phonons' energy from each band edge, and α is the Fröhlich coupling. The model leaves out short-range forces, which can trap a carrier whatever its α.", "The remaining notes are on the crystal's structure and ground state.", "In a wide-gap oxide of Ti, V, Nb, Ta, Mo or W, the gap in r²SCAN is typically 0 to 15% below the measured edge of absorption, by our tests."], "structure": {"cell": {"a": 5.785, "c": 28.143}, "sites": [["Ba", "3a", 0, 0, 0], ["Ba", "3a", 0, 0, 0.1532], ["Ba", "3a", 0, 0, 0.4232], ["Ba", "3a", 0, 0, 0.5792], ["Nb", "3a", 0, 0, 0.2898], ["Nb", "3a", 0, 0, 0.7127], ["W", "3a", 0, 0, 0.8678], ["O", "9b", 0.1631, 0.8369, 0.3277], ["O", "9b", 0.1637, 0.8363, 0.7428], ["O", "9b", 0.1645, 0.8355, 0.9141], ["O", "9b", 0.1753, 0.8247, 0.503]], "relaxed_in": "r²SCAN", "starting_structure": "a calculated one from the Materials Project"}, "values": {"electron_frohlich_coupling": 3.59, "electron_polaron_binding_meV": 221, "electron_polaron_mass_m_e": 3.1, "hole_frohlich_coupling": null, "hole_polaron_binding_meV": null, "hole_polaron_mass_m_e": null, "mean_longitudinal_polar_phonon_meV": 59}, "ground_state": {"method": "r²SCAN", "program": "dft", "energy_above_hull_meV_per_atom": 0, "magnetic_order": "none"}, "notes_on_the_results": {"notes": ["ε∞ is 4.60 and ε₀ is 139, and 1/ε∞ − 1/ε₀, as a mean over directions, is 0.208. The longitudinal polar modes that screen most lie between 28 and 98 meV. One mean stands for them only roughly.", "Electrons, at Γ: the conductivity mass is 1.3, and α uses ⟨√m⟩² = 1.2. Summed over the polar modes, α is 3.59, and with a mean phonon of 59 meV the length √(ħ/2mω) is 7.4 Å. The polaron is bound by 221 meV, and its mass is 3.1. By direction and band, the masses run from about 0.86 to 3.7 or more, so one mass stands for them only roughly.", "Holes, at Γ: by our interpolation, one of their bands is flat, or curves the other way, in some direction, so no mass is given, and the model isn't applied.", "Each band within 0.12 eV of an edge is calculated out to 0.4 Å⁻¹ from it, and interpolated smoothly between the calculated directions. The conductivity mass is from the carriers' mean squared speed in those bands, by Boltzmann's weights. Their kT is set to two fifths of the phonons' energy, so that a parabolic band's current would be carried at that energy.", "For the coupling and the range of masses, a band is taken as a parabola in each direction, which understates α and the polaron's mass where it flattens further out. Where it doesn't reach the phonons' energy, the parabola is fitted where it comes nearest to that, and is rough. In the coupling, a split-off band counts by its Boltzmann factor at 300 K, or is left out if it's over 0.04 eV away and flat in some direction. A polaron's mass is the conductivity mass times the factor that Feynman's whole solution gives for the ellipsoid that best fits its band."]}, "run_times": {"this_property": ["r²SCAN DFPT Γ-point phonons, permittivity and Born charges with their ground state (19 atoms, 32 k-points, further k-points of its own for the field's response): 35 s on 16 vCPUs (AMD EPYC).", "r²SCAN DFPT Γ-point phonons with their ground state (19 atoms, 196 k-points): 1.9 min on 16 vCPUs (AMD EPYC).", "r²SCAN single point with band energies (19 atoms, 32 k-points, bands at 56 k-points): 18 s on 16 vCPUs (AMD EPYC).", "r²SCAN single point with band energies, 2 runs (19 atoms, 32 k-points, bands at 11 k-points): 13 to 14 s each on 4 vCPUs (AMD EPYC).", "Together these used 47 vCPU-minutes."]}}